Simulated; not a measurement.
{"formula": "V2MoAu", "space_group": "P4/nmm", "property": "plasma frequency and Fermi velocity", "method": {"name": "r²SCAN", "program": "The DFT code and BoltzTraP2 26.3.1", "known_error": "In our tests on 28 metals, its plasma frequencies missed the measured ones by 13% in the median and were mostly too high, most of all in the magnets Fe and FeSn, at 1.7 and 2.6 times the measured."}, "notes": ["BoltzTraP2 interpolated the bands from 180 irreducible k-points. The sums over the Fermi surface are at 300 K, without spin–orbit coupling. The plasma frequency is Drude's, unscreened. All electrons are taken to have one mean free path λ, which isn't calculated. Correlations that make electrons heavier are left out.", "These are the figures of the magnetic order that is given, and can change much with that order.", "The remaining notes are on the crystal's structure and ground state.", "r²SCAN can give a metal moments that are too large, or that the real one lacks, and can choose the wrong order."], "values": {"plasma_frequency_eV": 3.3, "rms_fermi_velocity_1e5_m_per_s": 3.18, "resistivity_times_mean_free_path_1e-16_ohm_m2": 16.8, "lowest_plasma_frequency_eV": 3.23, "highest_plasma_frequency_eV": 3.33, "resistivity_times_mean_free_path_along_best_axis_1e-16_ohm_m2": 15.4, "resistivity_times_mean_free_path_along_worst_axis_1e-16_ohm_m2": 20.3}, "structure": {"origin_choice": 2, "cell": {"a": 3.096, "c": 12.459}, "sites": [["V", "2c", 0.25, 0.25, 0.0625], ["V", "2c", 0.25, 0.25, 0.2954], ["Mo", "2c", 0.25, 0.25, 0.8191], ["Au", "2c", 0.25, 0.25, 0.5765]], "relaxed_in": "r²SCAN", "starting_structure": "a calculated one from the Alexandria database"}, "ground_state": {"method": "r²SCAN", "program": "dft", "energy_above_hull_meV_per_atom": 44, "magnetic_order": "antiferromagnetic"}, "notes_on_the_results": {"notes": ["The plasma frequency is 3.33 eV in the ab plane and 3.23 along c, with a root mean square of 3.30. On their own k-mesh, these sums have 0.61 states per eV and atom at the Fermi level.", "The resistivity times λ is 15.4 × 10⁻¹⁶ Ω m² in the ab plane and 20.3 along c, with a harmonic mean of 16.8."]}, "run_times": {"this_property": ["r²SCAN single point with band energies, 3 runs (8 atoms, 726 k-points, spin-polarised): from 20 s (bands at 84 k-points) to 39 s (bands at 320 k-points) on 16 vCPUs (AMD EPYC), summing to 83 s.", "BoltzTraP2, band interpolation and Boltzmann transport, 2 runs (8 atoms): 5 s (14 bands, 84 irreducible k-points) and 5 s (16 bands, 180 irreducible k-points) on 4 vCPUs (AMD EPYC).", "Together these used 23 vCPU-minutes."]}}